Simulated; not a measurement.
{"material": "amorphous TiO₂", "defect": "interstitial Li", "method": "These results are calculated by density functional theory, in the hybrid HSE06 unless a key names another functional. The film is modelled by 6 periodic cells, with no surface, which were chosen from 8 for a low energy and a wide gap. First the learned potential PET-MAD-S 1.6 quenched them from the melt at about 50 K/ps, with springs to keep hot anions from pairing. r²SCAN then aged each by keeping whichever of over 100 local disturbances lowered it, and r²SCAN+rVV10 relaxed it to zero stress. Plain r²SCAN then relaxed its atoms once more. Each site is a random hollow of a cell. The film only relaxes about the defect, and isn't melted or annealed with it, so an impurity that was there during growth may be bonded otherwise. The search can move the defect by a bond or more, and to another place at each charge. Our plane-wave PAW DFT code relaxed each charge at fixed volume and spin, first in r²SCAN (500 eV) from distorted starts and from the neighbouring charges' structures, and then in HSE06 (450 eV) from the best of those, at Γ. Spin–orbit coupling and zero-point motion are left out. Charged cells have Kumagai and Oba's correction, and vertical levels that of Gake et al., both in our own code, with the film's dielectric constants from perturbation theory in r²SCAN, at Γ in one to three of its cells.", "known_error": "In our tests, mostly on vacancies, H and main-group guests in oxides and nitrides, a site's thermodynamic level in HSE06 moved by 0.05 eV in VASP at the same structures (root mean square), by 0.2 in a cell four times as large, and by 0.2 with 60% more starts, which moved a mean of six sites by 0.1. Most hardly moved, and a few by 1 eV or more. Those starts moved HSE06's vertical levels by 0.4 eV, and formation energies in both HSE06 and r²SCAN by 0.2, apart from two sites in Si₃N₄. Where we compared them, HSE06's gaps of such cells lay from about 1.5 eV under measured ones (SiO₂ and AlN) to about 1 over (Nb₂O₅), so whether a level near an edge is in a real film's gap isn't settled.", "check_against_measurements": "In HSE06, eleven vertical levels in amorphous oxides were 0.9 eV from measured absorption, photoemission and detrapping energies (root mean square), which misses our bar of 0.6, though an absorption also has the attraction that these leave out. The error in a change was 1.2 eV, against 2.1 for predicting none. HSE06's thermodynamic levels in two silicate glasses failed against redox potentials in melts: under 80% of pairs were in order, and changes were worse than predicting none. A melt compensates each charge and these cells don't, and the errors follow the defect's charge, by about 1 eV for each unit.", "definitions": "A level is the Fermi level at which two relaxed charges are equal in energy, whatever barrier lies between them. A vertical level keeps the atoms of its first charge, and has no attraction between electron and hole. Each method's edges are its own highest filled and lowest empty levels of the same cell with nothing added. They can be tail states, and they and the film's own traps can lie on the miscoordinated atoms that a fast quench leaves. U is the level at which a charge gains an electron less that at which it loses one. It is given only at sites where every carrier is on or beside the defect, and the spin on the Li changes in both steps with no bond between anions made or broken, so its mean needn't be the difference of the mean levels. A carrier counts as spread if under about half of it lies in a sphere of 15 atoms' volume. So small a cell can't hold a shallow, hydrogen-like state. A state with no unpaired electron is spin-restricted. Each method has its own state of each charge, which is the lowest that it found, except that one with a spread carrier has to be 0.7 eV lower to count, and one with a carrier trapped elsewhere 0.5 eV. Charges that weren't tried can be lower, as the film itself can trap further carriers. A bond is any contact within 0.45 Å of the covalent radii's sum that no third atom bridges at over 80°. Formation energies have the Fermi level at the method's own valence edge, and exchange atoms with bcc Li. They leave out what the glass itself gained, where undoing the defect shows a gain. If the Li held all the change, its formal valence would be the charge. An atom's spin or share is that in its Voronoi cell.", "charges_tried": ["+1", "0"], "site": "2 of 6", "place_angstrom": [0.98, 1.99, 4.66], "the_host_cells_atoms_by_number_of_bonds_in_r2scan": {"O": {"2": 16, "3": 46, "4": 10}, "Ti": {"5": 8, "6": 26, "7": 2}}, "structure_before_relaxing_made_from_the_r2scan_host": {"lattice_angstrom": [[10.793, -0.065, -0.27], [-0.067, 10.968, -0.284], [-0.276, -0.288, 10.715]], "positions_angstrom": {"O1": [7.68, 6.9, 1.8], "O2": [7.91, 8.21, 5.47], "O3": [10.62, 1.47, -0.19], "O4": [2.48, 8.18, 9.56], "O5": [7.06, 0.1, 5.81], "O6": [9.34, 9.24, 10.44], "O7": [0.48, 2.34, 2.52], "O8": [8.64, 2.74, 4.87], "O9": [9.69, 10.28, 5.7], "O10": [10.11, 0.92, 4.14], "O11": [2.57, 9.88, 7.36], "O12": [8.84, 8.46, 7.78], "O13": [8.07, 4.98, 10.7], "O14": [4.33, 8.24, 6.93], "O15": [4.32, 9.82, 9.29], "O16": [4.97, 2.05, 4.67], "O17": [9.86, 8.01, 3.84], "O18": [8.25, 10.81, 8.24], "O19": [2.88, 0.3, 4.16], "O20": [3.62, 3.24, 7.32], "O21": [2.43, 6.11, 8.13], "O22": [8.29, 9.58, 2.93], "O23": [10.29, 6.23, 5.7], "O24": [3.7, 8.66, 4.06], "O25": [3.19, 6.56, 1.28], "O26": [7.42, 1.4, 3.32], "O27": [0.3, 3.58, 5.52], "O28": [8.16, 3.48, 1.76], "O29": [2.38, 2.29, 10.95], "O30": [8.43, 4.74, 6.47], "O31": [6.6, 2.62, 6.76], "O32": [1.12, 6.57, 0.01], "O33": [5.7, 4.17, 8.3], "O34": [7.05, 7.51, 9.61], "O35": [1.03, 5.68, 3.93], "O36": [1.36, 1.11, 6.26], "O37": [6.39, 9.19, 7.71], "O38": [5.96, 7.65, 3.84], "O39": [5.81, 10.2, 2.46], "O40": [5.01, 2.38, 9.98], "O41": [9.69, 2.17, 7.36], "O42": [9.18, 0.67, 1.75], "O43": [7.97, 2.4, 9.58], "O44": [7.0, 10.34, -0.1], "O45": [4.77, 6.48, 9.31], "O46": [5.75, 0.61, 8.55], "O47": [2.72, 3.16, 4.46], "O48": [0.59, 8.34, 7.14], "O49": [8.39, 5.83, 3.86], "O50": [1.73, 4.38, 1.92], "O51": [5.93, 4.85, 0.42], "O52": [4.22, 0.58, 0.74], "O53": [0.42, 10.17, 2.49], "O54": [2.4, 7.18, 5.72], "O55": [1.58, -0.3, 0.36], "O56": [0.13, 0.1, 8.54], "O57": [4.55, 3.57, 2.22], "O58": [5.46, 7.79, 1.02], "O59": [10.3, 5.99, 1.4], "O60": [1.02, 9.45, 4.84], "O61": [9.71, 6.04, 8.53], "O62": [3.93, 5.65, 4.1], "O63": [3.25, 9.34, 1.69], "O64": [4.84, 5.87, 6.65], "O65": [3.21, 4.57, 9.9], "O66": [4.19, 0.79, 6.79], "O67": [9.92, 4.03, 3.16], "O68": [1.45, 7.81, 3.03], "O69": [10.62, 3.69, 10.07], "O70": [6.11, 4.32, 4.86], "O71": [7.11, 6.44, 7.26], "O72": [6.73, 1.64, 0.95], "Ti73": [6.8, 1.71, 5.08], "Ti74": [9.37, 1.26, 8.88], "Ti75": [3.12, 1.49, 5.43], "Ti76": [2.88, 6.72, -0.52], "Ti77": [1.0, 2.9, 0.78], "Ti78": [0.69, 7.38, 4.84], "Ti79": [9.46, 4.66, 4.98], "Ti80": [4.55, 10.14, 7.52], "Ti81": [5.34, 11.38, 10.14], "Ti82": [0.75, 10.3, 6.89], "Ti83": [3.88, 4.9, 8.06], "Ti84": [4.17, 7.09, 5.09], "Ti85": [10.0, 9.93, 3.7], "Ti86": [7.85, 7.73, 3.62], "Ti87": [5.73, 7.37, 8.01], "Ti88": [4.15, 3.65, 0.41], "Ti89": [9.19, 2.19, 3.0], "Ti90": [4.51, 3.84, 3.96], "Ti91": [1.5, 6.31, 1.97], "Ti92": [8.02, 9.75, 6.44], "Ti93": [6.54, 4.63, 6.6], "Ti94": [3.15, 10.07, -0.01], "Ti95": [9.02, 6.75, 7.08], "Ti96": [10.62, 10.78, 0.53], "Ti97": [1.13, 3.84, 3.64], "Ti98": [7.22, 3.37, 0.14], "Ti99": [9.9, 5.3, 10.18], "Ti100": [4.94, 8.68, 2.54], "Ti101": [7.38, 0.04, 2.01], "Ti102": [5.18, 2.3, 7.91], "Ti103": [2.29, 7.95, 7.55], "Ti104": [6.54, 6.63, 0.21], "Ti105": [10.45, 1.89, 5.76], "Ti106": [2.18, 9.62, 3.31], "Ti107": [7.88, 9.18, 9.34], "Ti108": [8.73, 5.3, 2.02], "Li109": [0.98, 1.99, 4.66]}}, "gap_in_hse06_ev": 4.27, "gap_in_r2scan_ev": 3.01, "levels": [{"charges": "+1/0", "above_valence_edge_in_hse06_ev": 3.57, "below_conduction_edge_in_hse06_ev": 0.7, "above_valence_edge_in_r2scan_ev": 2.9, "notes_on_hse06": ["Here a carrier lies mainly on the film's atoms beyond the defect's first neighbours at charge 0, in a trap that the film has anyway or that the defect made."]}], "states_in_hse06": [{"charge": "+1", "unpaired_electrons": 0, "lowest_of_the_charges_tried_at_fermi_levels": "below 3.57 eV", "formation_energy_in_r2scan_ev": -4.56, "correction_included_in_hse06_ev": 0.09, "bonds_of_the_added_Li": "O at 1.81, O at 1.90, O at 1.92, O at 1.93 Å", "unpaired_electrons_tried_in_either_method": [0], "starts": {"HSE06": 1, "r²SCAN": 6}, "largest_force_ev_per_angstrom": 0.036, "relaxed_positions_of_atoms_that_moved_over_0.15_angstrom": {"Ti106": [2.26, 9.49, 3.34], "Li109": [1.11, 0.96, 3.5]}}, {"charge": "0", "unpaired_electrons": 1, "carriers": "some trapped elsewhere in the film", "lowest_of_the_charges_tried_at_fermi_levels": "above 3.57 eV", "formation_energy_in_r2scan_ev": -1.65, "bonds_of_the_added_Li": "O at 1.81, O at 1.90, O at 1.92, O at 1.93 Å", "atoms_with_most_spin": [{"atom": "Ti89", "spin": 0.8, "from_the_added_atom_angstrom": 3.0, "bonds": "O at 2.04, O at 2.05, O at 2.06, O at 2.06, O at 2.07, O at 2.09, O at 2.23 Å"}], "other_minima": [{"uncorrected_energy_over_this_in_hse06_ev": 0.14, "unpaired_electrons": 1}], "unpaired_electrons_tried_in_either_method": [1], "starts": {"HSE06": 2, "r²SCAN": 14}, "largest_force_ev_per_angstrom": 0.029, "relaxed_positions_of_atoms_that_moved_over_0.15_angstrom": {"Ti106": [2.25, 9.49, 3.34], "Li109": [1.08, 0.93, 3.5]}}]}